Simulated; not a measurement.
{"formula": "Cs3Pr2SmSe6", "space_group": "C2/m", "property": "band gap", "method": {"name": "HSE06, without phonons or spin–orbit coupling", "program": "our DFT code", "known_error": "In our tests on six semiconductors with 4f electrons in the core, HSE06's gap was narrower than the measured one, mostly an edge of absorption, by 0.35 eV on average and by up to 0.6."}, "notes": ["HSE06's band edges were sought on its k-mesh, at points where the ground state's bands lie at or near their edges, and where its own levels pointed to a narrower gap. So a place that symmetry doesn't fix is usually taken from those bands, and is only rough.", "Real 4f levels can lie within the gap, and absorb light below it.", "Coordinates of k are in the reciprocal axes of the conventional cell.", "The remaining notes are on the crystal's structure and ground state.", "Pr and Sm are calculated as trivalent, with their 4f electrons held in the core, so those moments and levels are left out. Their PAW files are pslibrary's, regenerated with an added f projector that was set by agreement with VASP.", "Sm's empty 4f level may really lie below the conduction band, and narrow the gap."], "structure": {"cell": {"a": 7.541, "b": 13.061, "c": 8.716, "beta": 106.76}, "sites": [["Cs", "2a", 0, 0, 0], ["Cs", "4g", 0, 0.3321, 0], ["Pr", "4h", 0, 0.1665, 0.5], ["Sm", "2d", 0, 0.5, 0.5], ["Se", "4i", 0.2363, 0, 0.6928], ["Se", "8j", 0.2282, 0.3359, 0.6923]], "relaxed_in": "r²SCAN+rVV10", "starting_structure": "a calculated one from the Alexandria database"}, "values": {"band_gap_eV": 2.57, "gap_type": "indirect", "valence_top_at": "Γ", "conduction_bottom_at": "zone-boundary point k = (0, 1, 0)", "least_direct_gap_eV": 2.94, "least_direct_gap_at": "near k = (0.5, 0.39, −0.5)"}, "ground_state": {"method": "r²SCAN+rVV10", "program": "our DFT code", "energy_above_hull_meV_per_atom": 2, "band_gap_eV": 2.09, "magnetic_order_without_4f_moments": "none"}, "run_times": {"this_property": ["Our DFT code, HSE06 single point with band energies (12 atoms, 3×3×3 k-mesh, bands at 7 k-points): 2.7 min on 16 vCPUs (AMD EPYC)."]}}